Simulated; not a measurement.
{"formula": "RbNdO2", "space_group": "R-3m", "property": "Bader charges", "method": {"name": "r²SCAN, with Bader's analysis of the density", "program": "our DFT code", "known_error": "In our tests on ten compounds of lanthanides with 4f in the core, our DFT code's charge on the lanthanide was 0.03 to 0.08 e higher than VASP's, and no other element's differed by more."}, "notes": ["A Bader charge is not an oxidation state: in a salt it's usually smaller, and in an alloy it also counts how the atoms share the space.", "Our own script averages the atoms' charges, and gives any maximum of the density on a bond between two like atoms of a non-metal or metalloid to those atoms.", "The remaining notes are on the crystal's structure and ground state.", "Nd is calculated as trivalent, with its 4f electrons held in the core, so their moment and levels are left out. Its PAW file is pslibrary's, regenerated with an added f projector that was set by agreement with VASP.", "The gap in r²SCAN is usually too narrow, but the 4f levels that are left out, above all Pr's and Tb's, can really lie inside a wide gap, and make the real one narrower still."], "values": {"mean_charges_e": {"Rb": 0.8, "Nd": 2.11, "O": -1.46}, "mean_basin_volumes_Å3": {"Rb": 24.5, "Nd": 17.4, "O": 16.8}}, "structure": {"cell": {"a": 3.647, "c": 19.679}, "sites": [["Rb", "3a", 0, 0, 0], ["Nd", "3b", 0, 0, 0.5], ["O", "6c", 0, 0, 0.2275]], "relaxed_in": "r²SCAN", "starting_structure": "a measured one from the Crystallography Open Database"}, "ground_state": {"method": "r²SCAN", "program": "our DFT code", "energy_above_hull_meV_per_atom": 0, "magnetic_order_without_4f_moments": "none"}, "run_times": {"this_property": ["Our DFT code, r²SCAN single point with Bader charges (4 atoms, 500 k-points): 7 s on 4 vCPUs (AMD EPYC)."]}}